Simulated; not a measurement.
{"formula": "C8H8O2", "space_group": "P2_1/c", "property": "relaxed structure and formation energy", "method": {"name": "r²SCAN+rVV10", "program": "dft", "known_error": "On molecular and organic crystals with hydrogen in our tests, none with a Hubbard U, it put 14 formation energies 0.1 eV per atom below their measured enthalpies, and made volumes 5% too small, on average. Its competing phases and elements may have used any of our builds. Put on one zero, their energies agreed within 0.13 meV per atom in nine of ten, but about one magnetic run in fifty ended in another state."}, "notes": ["The hull is built from a list of measured and predicted phases of these elements, in the same method. Most of those were relaxed by a learned potential and then loosely by DFT, which in a few left the potential's cell as it was.", "The formation energy leaves out zero-point energy, which matters with so much hydrogen.", "The cohesive energy is relative to free atoms, and not to free molecules.", "An organic compound can lie far above the hull and still keep, since its bonds change only over high barriers.", "The groups are judged by their atoms' distances, and leave out bonds to metals.", "A label such as C1 counts that element's sites, in the structure's order.", "The formation energy is relative to graphite, H₂ molecules and O₂ molecules.", "Our list of phases has no other structure of this formula, so none was compared.", "In a crystal of molecules, the gap in r²SCAN+rVV10 was typically 35 to 45% narrower than by G₀W₀ in our tests."], "values": {"formation_energy_eV_per_atom": -0.258, "energy_above_hull_meV_per_atom": 169, "cohesive_energy_eV_per_atom": 5.04, "band_gap_eV": 2.94, "gap_is_direct": true, "least_direct_gap_eV": 2.94, "density_g_per_cm3": 1.38, "volume_Å3_per_atom": 9.07, "magnetic_order": "none", "covalent_groups_of_non_metals_per_formula_unit": {"C8H8O2": 1}, "dimensions_of_bonding": 0, "is_polar": false, "nearest_neighbours_Å": {"H–O": 0.99, "C–H": 1.08, "C–O": 1.23, "C–C": 1.38}, "neighbours": {"C1, C2, C5 and C7": "1 H at 1.08 Å and 2 C at 1.38 to 1.40 Å (C–C–C 120 to 121°)", "C3 and C6": "1 O at 1.23 to 1.34 Å and 2 C at 1.40 to 1.50 Å", "C4": "3 C (2 at 1.40 and 1 at 1.47 Å)", "C8": "3 H at 1.09 Å and 1 C at 1.50 Å", "H1, H2, H4, H5, H6, H7 and H8": "1 C at 1.08 to 1.09 Å", "H3": "1 O at 0.99 Å, facing 1 O at 1.66 Å (O–H···O 157°)", "O1": "1 H at 0.99 Å and 1 C at 1.34 Å", "O2": "1 C at 1.23 Å"}, "lowest_mixture_of_other_formulas": [{"formula": "C", "share_of_atoms": 0.389}, {"formula": "H2O", "space_group": "R-3", "share_of_atoms": 0.333, "formation_energy_eV_per_atom": -1.067, "structure_is_from": "the Materials Project"}, {"formula": "CH4", "space_group": "I-43m", "share_of_atoms": 0.278, "formation_energy_eV_per_atom": -0.258, "structure_is_from": "the Materials Project"}], "energy_above_that_mixture_meV_per_atom": 169}, "structure": {"cell": {"a": 7.35, "b": 8.375, "c": 10.634, "beta": 93.59}, "sites": [["C", "4e", 0.1128, 0.1724, 0.3382], ["C", "4e", 0.1567, 0.0202, 0.3786], ["C", "4e", 0.1624, 0.1965, 0.9147], ["C", "4e", 0.2496, 0.5066, 0.996], ["C", "4e", 0.2574, 0.2208, 0.0315], ["C", "4e", 0.2855, 0.6715, 0.0369], ["C", "4e", 0.2988, 0.1256, 0.5715], ["C", "4e", 0.3763, 0.7026, 0.1647], ["H", "4e", 0.0399, 0.1925, 0.2479], ["H", "4e", 0.1162, 0.581, 0.8201], ["H", "4e", 0.1652, 0.5343, 0.4275], ["H", "4e", 0.2953, 0.1187, 0.0902], ["H", "4e", 0.2977, 0.6513, 0.2387], ["H", "4e", 0.3692, 0.1085, 0.6631], ["H", "4e", 0.3891, 0.6691, 0.6791], ["H", "4e", 0.5117, 0.6478, 0.1725], ["O", "4e", 0.1147, 0.0512, 0.872], ["O", "4e", 0.24, 0.7164, 0.4665]], "relaxed_in": "r²SCAN+rVV10", "before_relaxation": {"source": "a measured one from the Crystallography Open Database", "space_group": "P2_1/c", "cell": {"a": 7.538, "b": 8.38, "c": 10.923, "beta": 94.25}, "sites": [["C", "4e", 0.1169, 0.1699, 0.3401], ["C", "4e", 0.1585, 0.0184, 0.3822], ["C", "4e", 0.1652, 0.1986, 0.9137], ["C", "4e", 0.2477, 0.5062, 0.9971], ["C", "4e", 0.2549, 0.2202, 0.0278], ["C", "4e", 0.2858, 0.6705, 0.0391], ["C", "4e", 0.295, 0.1265, 0.5688], ["C", "4e", 0.3754, 0.6998, 0.1634], ["H", "4e", 0.052, 0.188, 0.259], ["H", "4e", 0.122, 0.571, 0.8285], ["H", "4e", 0.176, 0.53, 0.417], ["H", "4e", 0.289, 0.127, 0.0802], ["H", "4e", 0.313, 0.652, 0.218], ["H", "4e", 0.35, 0.112, 0.648], ["H", "4e", 0.378, 0.683, 0.67], ["H", "4e", 0.492, 0.643, 0.168], ["O", "4e", 0.1193, 0.053, 0.8684], ["O", "4e", 0.2434, 0.7158, 0.4719]]}}, "measured": ["Measured at 150 K: a = 7.538 Å, b = 8.380 Å, c = 10.923 Å and β = 94.25° (Bernardes et al., Crystal Growth & Design, 2008; COD 4503536). The relaxed volume is 5.1% smaller. In the measured cell, the relaxed fractional coordinates put every atom but H within 0.07 Å of its measured place, and every H within 0.27 Å. A measured place of H is often rough, above all where it was found with X-rays, which hardly see H and put it too near the atom that it is bonded to."], "notes_on_the_results": {"notes": ["DFT reaches this structure both by itself and after a learned potential has taken the relaxation's first steps. No distortion of lower symmetry was looked for, except any that an order of spins or orbitals brings, so the crystal may be unstable against one.", "Its volume ends 5% smaller than in the measured structure from which it began. The calculation leaves out thermal and zero-point expansion.", "The strongest bonds, judged by their lengths, form separate C₈H₈O₂ groups, and the shortest contact between those is H–O at 1.66 Å. Between atoms other than H it is O–O at 2.60 Å.", "No moments survive from a start with parallel spins.", "The band gap is direct, at Γ."]}, "run_times": {"relaxation_and_ground_state": ["The learned potential PET-MAD, first guess at the structure, which DFT may not use (72 atoms): 31 s on 4 vCPUs (AMD EPYC).", "r²SCAN+rVV10 single point, 2 runs (72 atoms, spin-polarised): 8 s (12 k-points) and 14 s (18 k-points) on 16 vCPUs (AMD EPYC).", "r²SCAN+rVV10 relaxation, 4 runs (72 atoms): from 9 s (18 k-points, 2 steps) to 25 s (12 k-points, 13 steps) on 16 vCPUs (AMD EPYC), summing to 78 s.", "r²SCAN+rVV10 single point with band energies, 2 runs (72 atoms, 18 k-points): 7 s (bands at 5 k-points) and 23 s (bands at 68 k-points) on 16 vCPUs (AMD EPYC).", "Together these used 37 vCPU-minutes."]}}